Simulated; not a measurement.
{"formula": "C8H16Au2N8Zn", "space_group": "C2/m", "property": "spin–orbit splittings at the band edges", "method": {"name": "r²SCAN with spin–orbit coupling", "program": "dft", "known_error": "In our tests on 11 semiconductors with no atom heavier than tellurium, r²SCAN's split-off energies were typically 5% under the measured ones (in Carrier and Wei, arXiv:cond-mat/0403409), while its gaps are usually too narrow, and its spin splittings have had only one test against measurement (Sakano et al., arXiv:1205.3005)."}, "notes": ["The bands, and so the gap, were made self-consistent with spin–orbit coupling, with no atom moved.", "The crystal has an inversion, which with time reversal keeps every level twofold, so no band's spins are split.", "The remaining notes are on the crystal's structure and ground state.", "The gap in r²SCAN+rVV10 is typically 20 to 30% too narrow, by our tests.", "With spin–orbit coupling a gap in r²SCAN+rVV10 is usually too narrow, so it needn't be nearer the real one than the gap without."], "values": {"r²SCAN_gap_without_the_coupling_eV": 2.12, "r²SCAN_gap_with_the_coupling_eV": 1.95, "valence_top_at": "Γ", "conduction_bottom_at": "Γ", "valence_spin_splitting_meV": 0, "valence_spin_splitting_coefficient_α_eV_Å": 0, "conduction_spin_splitting_meV": 0, "conduction_spin_splitting_coefficient_α_eV_Å": 0}, "structure": {"cell": {"a": 10.383, "b": 13.021, "c": 6.194, "beta": 121.41}, "sites": [["Zn", "2a", 0, 0, 0], ["Au", "2b", 0, 0.5, 0], ["Au", "2d", 0, 0.5, 0.5], ["C", "4h", 0, 0.3479, 0.5], ["C", "4i", 0.2842, 0, 0.8949], ["C", "8j", 0.0847, 0.2156, 0.0929], ["N", "4h", 0, 0.2587, 0.5], ["N", "4i", 0.1615, 0, 0.8541], ["N", "8j", 0.1234, 0.1226, 0.2502], ["H", "8j", 0.0913, 0.1328, 0.3788], ["H", "8j", 0.119, 0.2859, 0.206], ["H", "8j", 0.1433, 0.2122, -0.0107], ["H", "8j", 0.2368, 0.1114, 0.3484]], "relaxed_in": "r²SCAN+rVV10", "starting_structure": "a measured one from the Crystallography Open Database"}, "ground_state": {"method": "r²SCAN+rVV10", "program": "dft", "energy_above_hull_meV_per_atom": 156, "magnetic_order": "none"}, "notes_on_the_results": {"notes": ["Without the coupling, neither edge is a threefold level that lies clear of the other bands, so no split-off energy is given.", "The remaining notes are on the crystal's structure and ground state.", "Its volume ends 7% smaller than in the measured structure from which it began. The calculation leaves out thermal and zero-point expansion."]}, "run_times": {"this_property": ["r²SCAN single point (35 atoms, 24 k-points): 12 s on 4 vCPUs (AMD EPYC).", "r²SCAN single point (35 atoms, 120 k-points): 12 s on 16 vCPUs (AMD EPYC).", "r²SCAN single point with band energies (35 atoms, 24 k-points, bands at 81 k-points): 7 s on 16 vCPUs (AMD EPYC).", "r²SCAN single point with band energies (35 atoms, 24 k-points, bands at 5 k-points): 14 s on 4 vCPUs (AMD EPYC).", "r²SCAN+SOC single point with band energies (35 atoms, 24 k-points, with a search for the band edges over many further k-points): 16 s on 16 vCPUs (AMD EPYC).", "Together these used 11 vCPU-minutes."]}}